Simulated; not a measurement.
{"property": "adsorption energy", "adsorbate": "Y(MeCp)3", "adsorbate_name": "tris(methylcyclopentadienyl)yttrium", "adsorbate_formula": "C18H21Y", "surface": "α-cristobalite SiO₂(101) with 4.9 single silanols per nm²", "series": ["Adsorption of compounds of Y on α-cristobalite SiO₂(101) with 4.9 single silanols per nm², changing the ligands", "Adsorption of Y(MeCp)3 on the metals, nitrides and oxides that meet in selective deposition, changing the surface"], "definition": "The energy of the slab with one adsorbate, less those of the relaxed clean slab and the free adsorbate, so that a negative one means binding. It has no zero-point, thermal or spin–orbit term.", "method": "Plane-wave PAW DFT, with a dipole correction and Gaussian smearing of 0.01 eV, extrapolated to none. r²SCAN+rVV10 relaxed the slabs at a cutoff of 570 eV with the Γ point. rev-vdW-DF2, RPBE-D3, HSE06-D3 and ωB97M-V are self-consistent single points on those structures, at 510 eV (570 for ωB97M-V). D3 is the dftd3 library's, with zero damping for RPBE and Becke–Johnson damping for HSE06. The free adsorbate is in a box, at Γ, relaxed from a conformer that the learned potential OrbMol chose. The DFT code's cutoffs are the middle of a smooth edge, and its single points have its search for lower electronic states. The slab's runs have no spin, and that with the adsorbate was tested for a magnetic state.", "slab": "The slab was cut from the bulk crystal, with two sheets of tetrahedra. Its lowest layers are held at the bulk's places, and their cut bonds are capped with H. Its top was annealed with the learned potential PET-MAD-S 1.6, and r²SCAN+rVV10 then chose among several forms. Its cell has 64 O, 32 Si and 16 H, and one adsorbate on one side, which is 0.61 per nm².", "search": "The learned potential PET-MAD with D3 and another learned potential proposed poses from 240 starts and 48 further moves. DFT took a few steps in 14 trials, and went on to relax 4. The search was for the whole molecule, and didn't look for its reactions, whose products may lie much lower. A further search with PET-MAD, from 80 more starts, let the molecule's ligands slip on its metal, and DFT's trials include its best whole poses. Starts were put in contact, so a barrier may lie between the gas and a structure here.", "known_errors": "Against 14 measured energies of small molecules on hydroxylated silica, r²SCAN+rVV10 failed our check. It missed them by 0.51 eV on average (95% of their mean), mostly binding too strongly, and changes between like cases by 0.30 eV (326%). The other methods' errors in the energies were 83% in rev-vdW-DF2, 78% in RPBE-D3, 101% in HSE06-D3 and 93% in ωB97M-V. All but one of those cases set a powder against the best site of a small patch of glass, which has deep hollows and strained Si. They leave out additions across a Si–O bond, by a rule made after the first results. On quartz, the one crystal, r²SCAN+rVV10's error was 5%. None of those adsorbates had Y. In 76 adsorptions of molecules on silicon and, less often, its oxide and nitride, mostly weak ones, the mean differences from our values corrected to CCSD(T) were 8% (0.05 eV) for r²SCAN+rVV10, 10% for rev-vdW-DF2, 12% for ωB97M-V, 15% for RPBE-D3 and 17% for HSE06-D3. In 70 random cases, two searches that were at least as thorough as this one differed by over 0.05 eV in five (by up to 1.2 eV, or about 50%), and in a sixth only one of them found a minimum with the molecule whole. So a lower structure is missed in a few per cent or more. In 25 cases, 1.3 to 2 times the area moved the energy by 0.02 eV on average (1%), and 0.19 at most. In 27 cases on nine crystalline faces, a slab half as thick again moved it by 0.01 eV on average (1%) and 0.08 at most, but on rutile TiO₂(110) the thickness moved it by up to 0.3 eV (12%).", "adsorption_energy_eV": {"r²SCAN+rVV10": -1.5, "rev-vdW-DF2": -1.28, "RPBE-D3": -1.17, "HSE06-D3": -1.51, "ωB97M-V": -1.56}, "agreement": "The 5 functionals agree on the sign. They span 0.39 eV, or 26% of r²SCAN+rVV10's value.", "log10_of_the_desorption_rate_per_s": {"about": "Only an estimate, which takes the binding energy for the barrier. Its prefactor of 1e16 per second is assumed, and could be off by two or three powers of ten. Each 0.1 eV of error in the energy is about another, and r²SCAN+rVV10 mostly binds too strongly, so the true rate is probably higher, and may lie outside the range. A reaction may come first.", "150 °C": {"r²SCAN+rVV10": -2, "range_over_the_functionals": [-3, 2]}, "300 °C": {"r²SCAN+rVV10": 3, "range_over_the_functionals": [2, 6]}}, "in_r²SCAN+rVV10": {"geometry": {"about": "A bond here is a distance within 0.4 Å of the sum of two covalent radii, or 0.3 Å with H.", "binding": "Its Y is bonded to 1 O of the surface.", "bonds_to_the_surface": {"adsorbate Y (which had bonds to 15 C) to surface O (which had bonds to 1 H and 1 Si)": {"ang": [2.47], "bond_index_ICOBI": [0.28]}}, "height_of_its_lowest_C_over_the_outermost_O_ang": 0.93, "its_most_changed_bonds_free_and_adsorbed_ang": {"Y–C": [[2.694, 2.774], [2.72, 2.794], [2.694, 2.761], [2.72, 2.785]]}, "largest_move_in_the_slab_but_for_H_ang": {"O": 0.49}, "shortest_distance_to_its_periodic_images_ang": 6.24}, "parts_of_the_energy_eV": {"straining_the_slab": 0.31, "straining_the_adsorbate": 0.19, "between_its_periodic_images_without_the_slab": -0.01, "joining_the_two_in_those_shapes": -1.99}, "rVV10's_term_within_the_whole_eV": -0.62, "bader_charges_e": {"net_on_the_adsorbate's_atoms": 0.05, "at_its_closest_bonds_before_and_after": {"adsorbate Y (which had bonds to 15 C)": [1.95, 1.99], "surface O (which had bonds to 1 H and 1 Si)": [-1.45, -1.47]}}, "dipole_of_the_free_adsorbate_debye": 0.87, "shift_of_the_vacuum_level_on_adsorption_eV": -0.18, "other_relaxed_structures": [{"binding": "No atom of it is within bonding distance of the surface, and it has no ordinary hydrogen bond.", "energy_from_the_same_zero_eV": -1.01}], "structure": {"about": "In Å, from the slab's nearest atom, with z along the outward normal.", "cell_ang": [[12.857, 0.0, 0.0], [-2.052, 12.692, 0.0], [0.0, 0.0, 32.0]], "adsorbate": ["Y 0.78 1.64 2.28", "C -1.34 2.89 3.36", "C -0.31 3.86 3.52", "C 0.22 4.37 4.83", "C 0.02 4.33 2.24", "C -0.76 3.65 1.28", "C -1.62 2.76 1.98", "H -1.83 2.37 4.16", "H 1.18 4.87 4.70", "H -0.47 5.09 5.27", "H 0.36 3.56 5.56", "H 0.77 5.08 2.02", "H -0.71 3.81 0.21", "H -2.31 2.05 1.54", "C -0.92 -0.18 3.48", "C 0.20 -0.06 4.32", "C 0.20 0.42 5.74", "C 1.31 -0.60 3.62", "C 0.88 -1.03 2.35", "C -0.52 -0.77 2.27", "H -1.93 0.12 3.72", "H 0.01 -0.40 6.43", "H -0.57 1.17 5.91", "H 1.16 0.86 6.02", "H 2.31 -0.69 4.01", "H 1.51 -1.46 1.58", "H -1.18 -0.98 1.44", "C 2.95 3.21 2.65", "C 3.37 1.97 3.19", "C 3.78 1.75 4.61", "C 3.49 1.06 2.11", "C 3.13 1.73 0.92", "C 2.80 3.07 1.25", "H 2.79 4.11 3.22", "H 4.82 2.03 4.77", "H 3.68 0.70 4.91", "H 3.18 2.35 5.30", "H 3.80 0.03 2.18", "H 3.10 1.28 -0.06", "H 2.44 3.83 0.58"], "nearest_atoms_of_the_slab": ["H 0.00 0.00 0.00", "H 4.82 3.53 0.28", "H -3.04 4.08 0.65", "H -0.04 -2.75 0.35", "O 0.15 0.96 -0.01", "H -4.01 1.52 -0.21", "O -1.24 2.43 -1.81", "O 1.35 2.71 -1.47", "O 0.06 -2.30 -0.50", "O 2.50 -0.70 -1.83", "O -3.65 0.64 -0.38", "O 3.64 -2.22 0.03", "O 3.85 2.76 -2.31", "O 2.56 5.00 -2.00", "Si 0.14 1.65 -1.50", "O -3.78 4.11 0.02", "O 5.07 -0.54 -1.40", "O -2.32 5.82 -1.40", "Si 2.40 3.46 -2.43", "H 3.60 -3.18 0.07", "O 5.38 3.92 -0.41", "Si 3.82 -1.55 -1.44", "O 1.94 7.06 -0.42", "H 2.86 7.09 -0.10", "O 0.17 6.05 -2.14", "Si 5.35 3.18 -1.86", "Si -3.58 4.81 -1.42", "Si 1.73 6.39 -1.89"]}}, "orbital_levels_from_the_vacuum_eV": {"about": "A thin slab's edges differ from a thick crystal's, and may be those of either face. An empty level within 1.2 eV of the vacuum is left out.", "r²SCAN+rVV10": {"clean_slab_over_the_whole_zone": {"highest_filled": -8.31, "lowest_empty": -1.59}, "free_adsorbate": {"highest_filled": -4.72, "lowest_empty": -1.92}, "with_the_adsorbate_on_the_mesh": {"highest_filled": -4.72, "lowest_empty": -1.3, "shares_of_those_on_the_adsorbate": [0.98, 0.08]}}, "HSE06": {"clean_slab_over_the_whole_zone": {"highest_filled": -9.17, "lowest_empty": -1.4}, "free_adsorbate": {"highest_filled": -5.11, "lowest_empty": -1.57}, "with_the_adsorbate_on_the_mesh": {"highest_filled": -5.09, "shares_of_those_on_the_adsorbate": [0.98]}}}, "runs_below": "They are those on the slab with its adsorbate, and any that ran out of memory. The references' had like inputs, and are left out with their warnings. The first steps were stopped after six on purpose, which the DFT code can call a failure.", "run_times": ["run in the DFT code that needed more memory, 4 runs: 74 to 384 s each on 8 vCPUs (AMD EPYC, Intel Xeon).", "relaxations with a learned potential, and not DFT (152 atoms): 58 s on one shared H100.", "search for poses with the learned potential PET-MAD-S 1.6.0 and D3, 2 runs (152 atoms): 2,501 to 2,562 s each on 16 vCPUs (AMD EPYC).", "r²SCAN+rVV10 first steps from several poses in the DFT code, 4 runs (152 atoms): 300 to 571 s each on 8 vCPUs (AMD EPYC).", "r²SCAN+rVV10 relaxation, 6 runs (152 atoms): 217 to 514 s each on 8 vCPUs (AMD EPYC, Intel Xeon).", "r²SCAN+rVV10 single point, 3 runs (152 atoms): 105 to 248 s each on 16 vCPUs (AMD EPYC, Intel Xeon).", "rev-vdW-DF2 and RPBE single points (152 atoms): 94 s on 8 vCPUs (AMD EPYC).", "HSE06 single point (152 atoms): 15 s on one H200.", "ωB97M-V single point (152 atoms): 22 s on one H200."]}